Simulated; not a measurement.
{"formula": "KAc2(IO6)(O2)", "space_group": "P2/m", "property": "relaxed structure and formation energy", "method": {"name": "r²SCAN", "program": "our DFT code", "known_error": "On oxides and halides in our tests, it missed measured formation enthalpies by 0.07 eV per atom and volumes by 1% on average."}, "notes": ["A learned potential took the relaxation's first steps, and DFT finished it. No distortion of lower symmetry was looked for, except any that an order of spins or orbitals brings, so the crystal may be unstable against one.", "The values with spin–orbit coupling rest on a further run, with no atom moved. All the others leave it out. In our tests on six compounds, our DFT code and VASP differed by 0.01 eV per atom on average in the coupling's effect on the formation energy.", "The hull is built from a list of measured and predicted phases of these elements, in the same method. Most of those were relaxed by a learned potential and then loosely by DFT, which in a few left the potential's cell as it was.", "A label such as O1 counts that element's sites, in the structure's order.", "The formation energy is relative to bcc K, fcc Ac, solid I₂ and O₂ molecules.", "Our list of phases has no other structure of this formula, so none was compared.", "Actinium has no stable isotope, so this crystal is radioactive.", "The gap in r²SCAN is typically 20 to 30% too narrow, by our tests."], "values": {"formation_energy_eV_per_atom": -1.998, "energy_above_hull_meV_per_atom": 34, "cohesive_energy_eV_per_atom": 4.66, "band_gap_eV": 2.62, "gap_is_direct": false, "least_direct_gap_eV": 2.84, "density_g_per_cm3": 6.92, "volume_Å3_per_atom": 14.97, "magnetic_order": "none", "formation_energy_with_spin_orbit_eV_per_atom": -1.987, "band_gap_with_spin_orbit_eV": 2.61, "least_direct_gap_with_spin_orbit_eV": 2.85, "dimensions_of_bonding": 3, "is_polar": false, "nearest_neighbours_Å": {"O–O": 1.47, "I–O": 1.88, "Ac–O": 2.58, "K–O": 2.82}, "neighbours": {"K": "12 O (6 at 2.82 to 2.87 and 6 at 3.22 to 3.26 Å)", "Ac": "10 O at 2.58 to 2.79 Å [2 more O at 3.62 to 3.68 Å]", "I": "6 O (2 at 1.88 and 4 at 1.89 Å) [IO₆ octahedron, angles 84 to 96°]", "O1": "1 I at 1.88 Å, 2 Ac at 2.74 Å and 2 K at 2.87 and 3.26 Å", "O2": "1 O at 1.47 Å, 2 Ac at 2.58 and 2.59 Å and 2 K at 2.82 Å", "O3": "1 I at 1.89 Å, 3 Ac (2 at 2.69 and 1 at 2.79 Å) and 1 K at 3.22 Å"}, "shortest_distances_of_other_pairs_Å": {"Ac–Ac": 3.68}, "lowest_mixture_of_other_formulas": [{"formula": "Ac3IO8", "space_group": "P6_3mc", "share_of_atoms": 0.5, "formation_energy_eV_per_atom": -2.528, "structure_is_from": "Alexandria"}, {"formula": "K2AcIO6", "space_group": "Fm-3m", "share_of_atoms": 0.417, "formation_energy_eV_per_atom": -1.837, "structure_is_from": "Alexandria"}, {"formula": "O2", "space_group": "C2/m", "share_of_atoms": 0.083, "formation_energy_eV_per_atom": -0.028, "structure_is_from": "the Materials Project"}], "energy_above_that_mixture_meV_per_atom": 34}, "structure": {"cell": {"a": 4.523, "b": 5.438, "c": 7.564, "beta": 105.12}, "sites": [["K", "1a", 0, 0, 0], ["Ac", "2n", 0.3819, 0.5, 0.7149], ["I", "1c", 0, 0, 0.5], ["O", "2m", 0.3181, 0, 0.7176], ["O", "2n", 0.162, 0.5, 0.998], ["O", "4o", 0.1803, 0.2575, 0.3967]], "relaxed_in": "r²SCAN", "before_relaxation": {"source": "a calculated one from the Alexandria database", "space_group": "P2/m", "cell": {"a": 4.551, "b": 5.482, "c": 7.635, "beta": 105.28}, "sites": [["K", "1a", 0, 0, 0], ["Ac", "2n", 0.379, 0.5, 0.7144], ["I", "1c", 0, 0, 0.5], ["O", "2m", 0.319, 0, 0.7191], ["O", "2n", 0.1635, 0.5, 0.9985], ["O", "4o", 0.1808, 0.2603, 0.3973]]}}, "notes_on_the_results": {"notes": ["Through its 10 O, Ac shares faces with 2 Ac and 2 I, edges with 3 Ac, and corners with 2 Ac and 2 I. Through its 6 O, I shares faces with 4 Ac, and corners with 4 Ac. That count leaves out K.", "No moments survive from a start with parallel spins.", "The band gap is indirect, from the zone-boundary point k = (0.5, 0.5, −0.5) to Γ. The least direct gap lies at Γ. Here k is in the reciprocal axes of the conventional cell."]}, "run_times": {"relaxation_and_ground_state": ["The learned potential PET-MAD, first guess at the structure, which DFT may not use (12 atoms): 8 s on 4 vCPUs (AMD EPYC).", "Our DFT code, r²SCAN single point, 3 runs (12 atoms): from 11 s (36 k-points) to 56 s (60 k-points, spin-polarised) on 4 vCPUs (Intel Xeon), summing to 1.9 min.", "Our DFT code, r²SCAN relaxation (12 atoms, 60 k-points, 8 steps): 1.7 min on 4 vCPUs (Intel Xeon).", "Our DFT code, r²SCAN single point with band energies (12 atoms, 60 k-points, bands at 135 k-points): 6 s on 16 vCPUs (AMD EPYC).", "Our DFT code, r²SCAN single point with band energies, 2 runs (12 atoms, 60 k-points): 25 s (bands at 10 k-points) and 26 s (bands at 20 k-points) on 4 vCPUs (Intel Xeon).", "Our DFT code, r²SCAN+SOC single point with band energies (12 atoms, 36 k-points, bands at 14 k-points): 44 s on 16 vCPUs (Intel Xeon).", "Together these used 31 vCPU-minutes."]}}